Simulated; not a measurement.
{"material": "amorphous Sb₂₂As₂₀S₃₂Se₂₆", "family": "infrared chalcogenide glasses", "design": {"base": "S", "second": "As", "second_percent": 20, "third": "Se", "third_percent": 26, "fourth": "Sb", "fourth_percent": 22}, "nominal_atomic_percent": {"As": 20.0, "S": 32.0, "Sb": 22.0, "Se": 26.0}, "method": "One cell of this glass, which learned potentials quenched from the melt and DFT then relaxed. One cell's values scatter about the glass's. The melts were cooled under a load, which was chosen to bring six trial glasses near their measured densities. So fast a quench leaves more disorder than a real glass has, and the composition may really crystallise or unmix. VASP then calculated the cells in r²SCAN+rVV10 at one k-point, without spin. A learned potential proposes how the ions follow a strain or a field, and directions in which it slides are pinned. That can leave one cell's modulus a fifth too high. The moduli are Voigt's averages, an upper bound. Neighbours are counted within 0.4 Å of the sum of their covalent radii but not across four-membered rings, and their means are over the atoms. The mean bond length averages each kind of bond's median. The formation energy is from the elements' crystals and molecules, with no correction. The electrons' responses are plain r²SCAN's. The spectrum is of independent electrons on a finer mesh, with the empty bands raised by HSE06's shift. Tauc's line is fitted where α is 100,000 to 400,000 per cm. The index is at 1550 nm, from that spectrum alone. The index leaves out the defects' absorption, below the Tauc gap or under 0.25 eV in r²SCAN. A nearly gapless cell's index can be a fifth from the others'.", "check_against_measurements": {"summary": "Against measurements on chalcogenide films and glasses, this method's mean error, and its root-mean-square error in a change, were: density 3% low and 4% (32 cases, and 1 with no value); Young's modulus 14% low and 20% (32 cases); index 7% high and 11% (18 cases); dielectric constant κ 4% high and 24% (8 cases, and 2 with no value); Tauc gap 22% low and 29% (27 cases). Over amorphous materials of all sorts, they were 1% high and 2% for 50 bond lengths, and 1% high and 13% for 53 coordination numbers. Between like materials the Tauc gap did no better than predicting no change. There were too few cases to judge dielectric constant κ. No formation energy or thermal conductivity was compared.", "properties": {"density": {"bar": "met", "least_change_taken_as_resolved": "10%"}, "Young's modulus": {"bar": "missed, with an error in a change of 20%, against a bar of 13% and 44% for predicting no change", "least_change_taken_as_resolved": "22%"}, "refractive index": {"bar": "missed, with an error in a change of 11%, against a bar of 3.5% and 22% for predicting no change", "least_change_taken_as_resolved": "13%"}, "mean bond length": {"bar": "missed, with an error in a change of 2.7% among films, against a bar of 2% and 22% for predicting no change", "least_change_taken_as_resolved": "4%"}, "mean coordination number": {"bar": "missed, with an error in a change of 13% (15% among films), against a bar of 10% and 69% for predicting no change", "least_change_taken_as_resolved": "17%"}}, "failed": {"Tauc gap, between like materials": "an error in a change of 29%, against a bar of 9% and 24% for predicting no change"}}, "atoms_in_the_cell": {"As": 20, "S": 32, "Sb": 22, "Se": 26}, "density_g_per_cm3": 4.319, "youngs_modulus_gpa": 18.806, "mean_coordination": 2.48, "mean_bond_length_angstrom": 2.475, "formation_energy_ev_per_atom": -0.124, "static_dielectric_constant": 16.654, "refractive_index": 2.925, "tauc_gap_ev": 1.621, "bulk_modulus_gpa": 15.999, "shear_modulus_gpa": 7.21, "electronic_dielectric_constant": 8.423, "hse06_gap_between_levels_at_gamma_ev": 1.02, "failures": [], "structure_from_the_learned_potential": {"cubic_cell_side_angstrom": 14.075, "positions_angstrom": {"As": [[0.42, 7.036, 12.066], [0.328, 4.23, 1.822], [12.441, 7.466, 1.831], [5.061, 10.182, 0.806], [6.741, 1.835, 3.203], [3.555, 2.337, 1.424], [11.216, 12.961, 0.834], [5.154, 12.419, 11.24], [2.839, 0.006, 4.203], [3.917, 8.021, 5.093], [2.473, 3.647, 6.296], [7.731, 0.57, 11.596], [3.921, 7.997, 1.217], [2.133, 11.36, 0.009], [5.362, 7.106, 13.398], [8.598, 9.973, 0.374], [13.594, 5.79, 5.617], [6.886, 12.735, 13.024], [13.237, 10.431, 1.328], [6.588, 10.792, 3.774]], "S": [[3.418, 6.664, 12.332], [2.464, 8.998, 7.774], [4.465, 4.412, 7.14], [8.413, 7.29, 4.031], [0.767, 0.234, 5.078], [0.994, 9.424, 0.525], [6.127, 0.025, 10.027], [3.556, 13.651, 12.268], [9.638, 11.528, 1.641], [12.866, 13.627, 8.031], [11.659, 10.601, 9.765], [9.064, 7.738, 10.761], [0.401, 11.808, 2.685], [3.593, 11.611, 1.742], [6.756, 2.022, 13.132], [9.431, 4.812, 13.028], [9.129, 4.658, 6.318], [11.688, 8.58, 3.609], [11.56, 2.257, 2.066], [1.404, 2.863, 8.157], [3.806, 10.205, 12.975], [5.832, 5.067, 0.164], [3.679, 0.094, 6.315], [11.206, 2.312, 9.878], [3.393, 2.19, 3.676], [9.463, 13.476, 9.167], [10.228, 8.52, 13.908], [0.264, 6.357, 2.628], [8.592, 0.574, 2.581], [5.86, 12.934, 3.681], [0.755, 9.242, 11.109], [13.603, 3.636, 4.926]], "Sb": [[1.479, 3.077, 12.761], [13.075, 8.665, 9.312], [2.514, 0.3, 10.149], [7.212, 5.377, 5.071], [6.894, 8.606, 10.247], [9.623, 1.628, 8.108], [13.161, 2.797, 7.258], [3.609, 5.82, 10.008], [9.264, 6.154, 8.728], [8.971, 6.543, 0.709], [2.896, 10.057, 9.919], [10.323, 1.672, 4.103], [7.746, 9.125, 6.594], [11.735, 13.955, 10.205], [5.24, 2.429, 8.457], [11.529, 11.624, 7.49], [9.453, 2.277, 0.718], [7.077, 4.322, 12.217], [13.491, 14.048, 3.0], [6.024, 13.409, 6.084], [10.656, 6.641, 4.875], [1.696, 10.814, 6.239]], "Se": [[7.098, 1.694, 5.608], [13.281, 10.146, 6.21], [1.838, 5.967, 6.324], [7.718, 3.043, 9.281], [5.165, 10.184, 5.647], [1.974, 9.074, 4.233], [10.348, 8.126, 7.196], [1.407, 12.095, 9.319], [8.38, 11.014, 12.239], [8.597, 11.117, 5.076], [13.429, 4.302, 13.618], [12.6, 11.726, 13.418], [4.263, 3.356, 10.712], [7.854, 3.941, 2.902], [7.499, 10.601, 8.708], [1.584, 1.226, 0.616], [6.716, 6.671, 8.374], [11.006, 5.508, 1.975], [0.344, 1.183, 11.25], [12.212, 7.221, 11.339], [10.267, 0.327, 13.221], [12.519, 5.256, 7.777], [1.029, 5.532, 10.25], [11.431, 13.431, 4.486], [2.673, 4.597, 1.277], [5.092, 7.2, 3.154]]}}, "structure_relaxed_by_dft": {"cubic_cell_side_angstrom": 14.078, "positions_angstrom": {"As": [[0.224, 6.428, 12.246], [0.272, 4.068, 1.676], [12.458, 7.432, 1.837], [5.01, 10.145, 0.764], [6.5, 2.198, 2.704], [3.186, 1.764, 1.315], [11.28, 13.208, 0.853], [5.279, 12.438, 11.352], [2.827, 13.773, 4.491], [3.872, 7.947, 5.02], [2.692, 3.695, 6.195], [7.785, 0.701, 11.556], [3.758, 8.016, 1.222], [2.069, 11.345, 0.037], [5.097, 7.036, 13.394], [8.73, 10.178, 0.399], [13.675, 5.598, 5.519], [6.998, 12.921, 13.117], [13.125, 10.608, 1.417], [6.663, 10.946, 3.693]], "S": [[3.181, 6.294, 12.475], [2.569, 8.897, 7.71], [4.641, 4.465, 7.166], [8.465, 7.452, 3.997], [0.767, 13.975, 5.492], [0.829, 9.5, 0.626], [6.159, 0.003, 10.045], [3.526, 13.604, 12.227], [9.705, 11.765, 1.684], [12.956, 13.517, 8.177], [11.923, 10.501, 9.898], [9.27, 8.143, 10.68], [0.355, 11.981, 2.704], [3.587, 11.607, 1.734], [6.818, 2.086, 13.117], [9.248, 5.097, 12.834], [8.907, 4.845, 6.425], [11.861, 8.473, 3.689], [11.455, 2.334, 2.284], [1.661, 2.835, 8.04], [3.667, 10.102, 12.982], [5.836, 5.147, 0.293], [3.866, 0.232, 6.44], [11.389, 2.399, 9.843], [2.79, 1.781, 3.547], [9.413, 13.752, 8.771], [10.338, 8.704, 13.943], [0.338, 6.184, 2.426], [8.322, 0.883, 2.469], [5.97, 13.086, 3.773], [1.058, 9.017, 11.116], [13.905, 3.447, 4.859]], "Sb": [[1.5, 2.897, 12.484], [13.324, 8.552, 9.461], [2.697, 0.212, 9.985], [7.114, 5.605, 5.002], [6.988, 8.84, 10.418], [9.612, 1.979, 7.944], [13.391, 2.58, 7.188], [3.511, 5.596, 10.117], [9.244, 6.341, 8.889], [8.921, 6.727, 0.6], [2.99, 9.979, 9.863], [10.09, 1.767, 4.257], [7.674, 9.154, 6.627], [11.519, 14.058, 10.131], [5.51, 2.411, 8.314], [11.655, 11.504, 7.626], [9.434, 2.415, 0.808], [6.897, 4.431, 12.225], [13.489, 0.116, 3.39], [6.206, 13.343, 6.234], [10.588, 6.602, 4.959], [1.764, 10.782, 6.294]], "Se": [[7.375, 1.564, 6.117], [13.352, 10.124, 6.22], [1.871, 5.968, 6.331], [7.773, 3.192, 9.438], [5.224, 10.103, 5.482], [1.984, 9.085, 4.168], [10.392, 8.131, 7.192], [1.493, 12.005, 9.255], [8.545, 11.261, 12.294], [8.591, 11.168, 5.15], [13.403, 4.235, 13.334], [12.584, 11.869, 13.465], [4.263, 3.178, 10.694], [7.782, 4.214, 2.847], [7.358, 10.728, 8.667], [1.097, 1.054, 0.322], [6.667, 6.842, 8.673], [10.96, 5.554, 1.791], [0.437, 1.171, 10.832], [12.169, 7.089, 11.357], [10.327, 0.533, 13.242], [12.546, 5.014, 7.618], [0.909, 5.136, 10.296], [11.324, 13.561, 4.698], [2.665, 4.159, 1.301], [4.908, 6.987, 3.061]]}}, "run_times": ["melt and quench on a learned NEP in LAMMPS, and an anneal on PET-MAD-S 1.6, 6 runs (100 atoms): 773 to 1,222 s each on 4 vCPUs (AMD EPYC, Intel Xeon).", "r²SCAN+rVV10 relaxation in VASP, 6 runs (100 atoms): 381 to 1,585 s each on 16 vCPUs (AMD EPYC, Intel Xeon).", "r²SCAN response to a field in VASP, 4 runs (100 atoms): 1,327 to 2,372 s each on 16 vCPUs (AMD EPYC).", "r²SCAN+rVV10 force constants in VASP, 4 runs (100 atoms): 417 to 1,131 s each on 16 vCPUs (AMD EPYC, Intel Xeon).", "r²SCAN+rVV10 elastic constants in VASP, 6 runs (100 atoms): 644 to 1,311 s each on 16 vCPUs (AMD EPYC).", "HSE06 levels in VASP, 4 runs (100 atoms): 159 to 230 s each on 16 vCPUs (AMD EPYC).", "r²SCAN optical spectrum in VASP, 4 runs (100 atoms): 390 to 714 s each on 16 vCPUs (AMD EPYC, Intel Xeon)."]}